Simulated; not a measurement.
{"material": "amorphous Zr₀.₈Mg₀.₂O₁.₈ on GaN", "family": "amorphous insulators on GaN and silicon carbide", "design": {"channel": "GaN", "host": "Zr", "guest": "Mg", "share": 0.2, "nitrogen": 0}, "what": "one cell of amorphous Zr₀.₈Mg₀.₂O₁.₈", "formula": "Mg7Zr28O63", "method": "Quenched from the melt with the learned potential PET-MAD, which also gave the vibrations, and relaxed with its cell in r²SCAN (our DFT code). The gap with vibrations is from one snapshot, so its difference from the gap at rest is noisy. A gap is at Γ. It passes over one filled level for every 20 anions, and up to as many empty ones that are spread over fewer than ten atoms. The optical permittivity is from r²SCAN in VASP.", "check_against_measurements": {"summary": "Barriers for holes were compared with 18 photoemission values from three groups, mostly of simple oxides on GaN. A change of insulator within one group's values was 0.63 eV off, against 1.03 eV for predicting no change, but among the metal oxides alone it was hardly better than predicting no change. Barriers for electrons failed the same check (1.6 eV off, no better than no change), and oxynitrides, the interface's own dipole and the other properties are unchecked.", "properties": {"barrier for holes": {"bar": "missed, with an error in a change of 0.63 eV, where 0.5 was allowed and predicting no change gives 1.03", "least_change_taken_as_resolved": "0.65 eV"}}, "failed": {"barrier for electrons": "an error in a change of 1.63 eV, against a bar of 0.50 and 1.60 for predicting no change"}}, "known_limit": "Against 12 measured cases on GaN and SiC, ten of this method's conduction edges were within about 0.8 eV, as often high as low. MgO's was about 3 eV too low, and that of an oxide of Al and Ti 1.5 eV too high. So a change in the barrier for electrons between insulators was no better than predicting none.", "caveats": ["By our own rule, a cell is partly crystallised if its cations' strongest Bragg peak is over half a perfect crystal's. Glassy ones have 0.15 to 0.4 of it, and some lie between.", "The hybrid's gaps of these glasses can miss those of real films by about 2 eV either way. Silica's is 9.9 eV against a measured 8.9 (Afanas'ev and Stesmans, 2000), and MgO's barriers on GaN are 2.3 eV for holes and 0.1 for electrons, against a measured 1.2 and 2.8 (Supardan and colleagues, 2019)."], "quench_ps": 14.1, "partly_crystallised": false, "density_g_cm3": 5.066, "optical_permittivity_zz": 4.328, "gap_ev": {"r2scan": 4.085, "hse06": 5.145, "dielectric_dependent_pbe0": 5.735, "dielectric_dependent_pbe0_with_vibrations": 5.481}, "cations": {"Mg": {"anions_around": 4.857, "median_bond_angstrom": 2.035}, "Zr": {"anions_around": 6.571, "median_bond_angstrom": 2.134}}, "largest_force_left_ev_angstrom": 0.02, "structure_from_learned_potential": {"lattice_angstrom": [[10.705, 0.0, 0.0], [0.0, 10.705, 0.0], [0.0, 0.0, 10.705]], "sites_fractional": [["O", 0.9179, 0.9403, 0.9252], ["Zr", 0.4832, 0.0017, 0.2609], ["O", 0.1589, 0.0171, 0.954], ["O", 0.6196, 0.2768, 0.9313], ["Zr", 0.4997, 0.4392, 0.9999], ["Zr", 0.1998, 0.1716, 0.2882], ["O", 0.5774, 0.7686, 0.6514], ["Zr", 0.2385, 0.6436, 0.7997], ["O", 0.6959, 0.9768, 0.6209], ["O", 0.2017, 0.9301, 0.701], ["Zr", 0.6972, 0.1075, 0.4803], ["O", 0.0718, 0.661, 0.7007], ["O", 0.8479, 0.1121, 0.1197], ["O", 0.0334, 0.1313, 0.687], ["O", 0.4056, 0.0593, 0.8483], ["Zr", 0.4368, 0.4065, 0.2847], ["Zr", 0.762, 0.9627, 0.0419], ["Zr", 0.2013, 0.8756, 0.0792], ["O", 0.6986, 0.4814, 0.6378], ["Zr", 0.5352, 0.9444, 0.7487], ["O", 0.2915, 0.2305, 0.6673], ["O", 0.3351, 0.041, 0.3815], ["Zr", 0.8257, 0.5143, 0.9882], ["Mg", 0.9442, 0.6954, 0.1701], ["O", 0.8039, 0.6857, 0.762], ["O", 0.3396, 0.79, 0.4707], ["O", 0.5535, 0.4736, 0.4188], ["O", 0.3371, 0.5659, 0.362], ["O", 0.5123, 0.8009, 0.8743], ["Zr", 0.2341, 0.9296, 0.518], ["O", 0.887, 0.1786, 0.8857], ["O", 0.5708, 0.2171, 0.6228], ["Mg", 0.0448, 0.6574, 0.5042], ["O", 0.6645, 0.8081, 0.0904], ["O", 0.6018, 0.0732, 0.1093], ["O", 0.6512, 0.5527, 0.9367], ["O", 0.8016, 0.6096, 0.265], ["O", 0.3892, 0.9319, 0.0901], ["O", 0.5153, 0.5666, 0.1477], ["Zr", 0.7033, 0.7893, 0.2867], ["Zr", 0.4542, 0.6549, 0.4828], ["Zr", 0.2028, 0.5988, 0.2276], ["Mg", 0.7103, 0.2405, 0.1015], ["O", 0.06, 0.5548, 0.3508], ["O", 0.0801, 0.2984, 0.3728], ["O", 0.8428, 0.3614, 0.3969], ["Zr", 0.9795, 0.9421, 0.3433], ["O", 0.5047, 0.8056, 0.2641], ["Zr", 0.4825, 0.7382, 0.0697], ["Zr", 0.5545, 0.6274, 0.7809], ["O", 0.0997, 0.7758, 0.2083], ["O", 0.1125, 0.0739, 0.4402], ["O", 0.1231, 0.2431, 0.8976], ["O", 0.9965, 0.3846, 0.6244], ["O", 0.1015, 0.0209, 0.1917], ["O", 0.0526, 0.5182, 0.1144], ["O", 0.3002, 0.7133, 0.1124], ["Zr", 0.6674, 0.3279, 0.744], ["Mg", 0.1871, 0.379, 0.015], ["O", 0.3854, 0.6141, 0.6641], ["O", 0.3263, 0.2911, 0.3901], ["O", 0.8294, 0.3824, 0.1201], ["Mg", 0.9924, 0.3012, 0.7877], ["O", 0.5496, 0.1734, 0.3814], ["O", 0.0871, 0.2672, 0.1428], ["O", 0.839, 0.8417, 0.426], ["O", 0.8646, 0.8707, 0.1943], ["Mg", 0.3313, 0.3683, 0.7768], ["Zr", 0.4123, 0.1796, 0.5242], ["O", 0.4228, 0.0047, 0.6011], ["O", 0.9141, 0.885, 0.6825], ["O", 0.5434, 0.323, 0.1496], ["O", 0.9057, 0.6815, 0.9905], ["O", 0.8682, 0.6217, 0.5298], ["Zr", 0.9827, 0.2323, 0.5219], ["O", 0.8568, 0.4218, 0.8339], ["Zr", 0.8505, 0.0509, 0.7531], ["O", 0.8737, 0.0971, 0.4149], ["Zr", 0.2101, 0.0954, 0.7847], ["O", 0.2967, 0.4437, 0.1531], ["O", 0.5063, 0.4296, 0.7816], ["O", 0.3519, 0.1528, 0.167], ["O", 0.6444, 0.6946, 0.447], ["O", 0.1986, 0.4775, 0.8462], ["Zr", 0.9759, 0.4044, 0.254], ["Zr", 0.9677, 0.7736, 0.832], ["Zr", 0.7409, 0.5153, 0.4307], ["Zr", 0.017, 0.1313, 0.0246], ["O", 0.6835, 0.0064, 0.8596], ["Mg", 0.8863, 0.5251, 0.6832], ["O", 0.4101, 0.6027, 0.918], ["O", 0.0852, 0.8302, 0.4557], ["O", 0.6512, 0.9679, 0.3505], ["O", 0.3637, 0.3067, 0.9503], ["Zr", 0.768, 0.7824, 0.5933], ["O", 0.804, 0.2042, 0.6347], ["Zr", 0.4534, 0.1473, 0.0086], ["O", 0.1496, 0.7653, 0.9186]]}, "structure_after_r2scan": {"lattice_angstrom": [[10.715, 0.149, -0.094], [0.149, 10.724, -0.332], [-0.094, -0.332, 10.66]], "sites_fractional": [["O", 0.9142, 0.9343, 0.9206], ["Zr", 0.491, 0.0245, 0.2583], ["O", 0.152, 0.021, 0.9534], ["O", 0.6083, 0.276, 0.9428], ["Zr", 0.4905, 0.4559, 0.0189], ["Zr", 0.2009, 0.1669, 0.2982], ["O", 0.5747, 0.7556, 0.6396], ["Zr", 0.2392, 0.641, 0.8026], ["O", 0.6923, 0.97, 0.6153], ["O", 0.2157, 0.9183, 0.6912], ["Zr", 0.6952, 0.109, 0.4896], ["O", 0.0745, 0.6588, 0.6974], ["O", 0.854, 0.1183, 0.1243], ["O", 0.0296, 0.1171, 0.6907], ["O", 0.4039, 0.0587, 0.8445], ["Zr", 0.4336, 0.3735, 0.2991], ["Zr", 0.7673, 0.9698, 0.0406], ["Zr", 0.1973, 0.8827, 0.0822], ["O", 0.6643, 0.487, 0.6653], ["Zr", 0.5346, 0.939, 0.7453], ["O", 0.2793, 0.2148, 0.6744], ["O", 0.3375, 0.0367, 0.3771], ["Zr", 0.8159, 0.5159, 0.9963], ["Mg", 0.9608, 0.6953, 0.1551], ["O", 0.8022, 0.683, 0.7491], ["O", 0.3344, 0.7658, 0.4267], ["O", 0.5598, 0.4703, 0.4177], ["O", 0.3387, 0.5338, 0.3785], ["O", 0.5139, 0.8032, 0.8652], ["Zr", 0.2443, 0.9147, 0.5061], ["O", 0.8849, 0.1742, 0.8904], ["O", 0.5635, 0.2062, 0.639], ["Mg", 0.0327, 0.6565, 0.5118], ["O", 0.6684, 0.8188, 0.0743], ["O", 0.6058, 0.0865, 0.1102], ["O", 0.644, 0.5411, 0.9305], ["O", 0.8083, 0.6096, 0.2241], ["O", 0.3788, 0.9583, 0.0841], ["O", 0.5397, 0.6061, 0.141], ["Zr", 0.7014, 0.7982, 0.2695], ["Zr", 0.4585, 0.6432, 0.4846], ["Zr", 0.2235, 0.6146, 0.2475], ["Mg", 0.7202, 0.252, 0.1073], ["O", 0.0756, 0.5567, 0.3606], ["O", 0.0725, 0.2863, 0.3821], ["O", 0.8403, 0.3705, 0.3623], ["Zr", 0.9824, 0.9291, 0.3451], ["O", 0.5102, 0.8373, 0.2474], ["Zr", 0.4812, 0.7594, 0.0599], ["Zr", 0.549, 0.6164, 0.776], ["O", 0.1001, 0.79, 0.2207], ["O", 0.1173, 0.061, 0.443], ["O", 0.1178, 0.25, 0.9019], ["O", 0.9823, 0.3733, 0.6297], ["O", 0.0997, 0.0296, 0.19], ["O", 0.0842, 0.5285, 0.1285], ["O", 0.3047, 0.7313, 0.128], ["Zr", 0.652, 0.3317, 0.7633], ["Mg", 0.1912, 0.3914, 0.0246], ["O", 0.381, 0.6189, 0.6617], ["O", 0.3162, 0.2846, 0.4164], ["O", 0.8647, 0.3749, 0.1028], ["Mg", 0.9783, 0.2979, 0.7946], ["O", 0.545, 0.1856, 0.392], ["O", 0.1123, 0.2753, 0.1521], ["O", 0.8422, 0.8272, 0.4171], ["O", 0.867, 0.872, 0.1878], ["Mg", 0.3168, 0.3531, 0.7917], ["Zr", 0.406, 0.1701, 0.5377], ["O", 0.4251, 0.9898, 0.5903], ["O", 0.9086, 0.8739, 0.6767], ["O", 0.5731, 0.3587, 0.1694], ["O", 0.9151, 0.6652, 0.9781], ["O", 0.8497, 0.6011, 0.5144], ["Zr", 0.986, 0.2142, 0.5297], ["O", 0.8384, 0.4165, 0.8341], ["Zr", 0.8456, 0.0432, 0.7536], ["O", 0.8728, 0.0909, 0.4238], ["Zr", 0.2021, 0.0829, 0.786], ["O", 0.3297, 0.4611, 0.1524], ["O", 0.4828, 0.4236, 0.7943], ["O", 0.3732, 0.1872, 0.1886], ["O", 0.6374, 0.6987, 0.4192], ["O", 0.1984, 0.4812, 0.8536], ["Zr", 0.997, 0.409, 0.2585], ["Zr", 0.9629, 0.7643, 0.8246], ["Zr", 0.7344, 0.5211, 0.3744], ["Zr", 0.0188, 0.1458, 0.0306], ["O", 0.681, 0.0066, 0.8576], ["Mg", 0.854, 0.5081, 0.6726], ["O", 0.4054, 0.6161, 0.9232], ["O", 0.0843, 0.8234, 0.4646], ["O", 0.6618, 0.98, 0.3444], ["O", 0.3599, 0.3071, 0.9643], ["Zr", 0.7612, 0.7735, 0.5819], ["O", 0.8005, 0.2001, 0.642], ["Zr", 0.4546, 0.1519, 0.0058], ["O", 0.147, 0.7688, 0.9221]]}, "run_times": ["r²SCAN and HSE06 on the channel's crystal in our DFT code (4 atoms): 11 s on 16 vCPUs (Intel Xeon).", "melt, quench and vibrations of the glass with PET-MAD, 6 runs (98 atoms): 1,348 to 2,539 s each on 4 vCPUs (AMD EPYC).", "r²SCAN relaxation of the glass in our DFT code, 6 runs (98 atoms): 128 to 372 s each on 16 vCPUs (AMD EPYC, Intel Xeon).", "levels of the glass in our DFT code, once with HSE06 and twice with dielectric-dependent PBE0, 6 runs (98 atoms): 221 to 658 s each on 16 vCPUs (AMD EPYC, Intel Xeon).", "melt and quench of the insulator on the channel with PET-MAD, 10 runs (289 atoms): 617 to 16,300 s each on 16 vCPUs (AMD EPYC, Intel Xeon).", "r²SCAN relaxation of the stack in our DFT code, 10 runs (379 atoms): 373 to 605 s each on 16 vCPUs (AMD EPYC, Intel Xeon)."]}